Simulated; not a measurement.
{"formula": "Mn2VO9", "space_group": "P2_1", "property": "electric field gradients and quadrupole couplings", "method": {"name": "r²SCAN+U+rVV10 (U = 1.7 eV on Mn and 1 eV on V)", "program": "dft", "known_error": "In our tests on 74 crystals, none a known magnet or with a U, 83 quadrupole couplings lay typically 10% from the measured ones, but small ones can be far off, and in four salts with nearly degenerate d orbitals Fe's Mössbauer splittings were mostly 1.6 to 3 times too large."}, "notes": ["The gradients are for atoms at rest. Vzz is the tensor's principal value of largest size. A coupling is the size of eQVzz/h, for the isotope's tabulated quadrupole moment Q (Stone, IAEA, INDC(NDS)-0833, 2021). A site's number counts its element's sites in the structure's order.", "The gradients are those of the magnetic state, whose order, uneven filling of the orbitals or slight distortion can give a site a gradient or an asymmetry that the structure's symmetry forbids. Where it makes a site's atoms differ, the largest is given. An NQR line leaves out the hyperfine field of that order, which would split it.", "The remaining notes are on the crystal's structure and ground state.", "In our tests on oxides, the gap in r²SCAN with a U missed measured ones by 0.5 eV on average, and was about as often too wide as too narrow.", "r²SCAN+U+rVV10 can choose the wrong magnetic order, or give one to a crystal that really has none.", "With a U, an order of the d orbitals can distort a crystal far more than it really does."], "caution": "The crystal's structure or ground state is in some doubt; see the notes after the results.", "structure": {"cell": {"a": 5.194, "b": 8.886, "c": 7.492, "beta": 109.95}, "sites": [["Mn", "2a", 0.0064, 0, 0.4797], ["Mn", "2a", 0.2721, 0.1694, 0.0672], ["V", "2a", 0.3717, 0.5878, 0.2349], ["O", "2a", 0.0329, 0.6626, 0.6038], ["O", "2a", 0.0634, 0.6218, 0.0304], ["O", "2a", 0.1084, 0.3826, 0.6831], ["O", "2a", 0.1464, 0.4839, 0.3619], ["O", "2a", 0.3048, 0.3461, 0.0898], ["O", "2a", 0.3338, 0.9666, 0.5862], ["O", "2a", 0.4022, 0.1071, 0.9018], ["O", "2a", 0.4026, 0.0767, 0.2533], ["O", "2a", 0.4153, 0.7387, 0.3489]], "relaxed_in": "r²SCAN+U+rVV10 (U = 1.7 eV on Mn and 1 eV on V)", "starting_structure": "a guess, made by putting other elements into another crystal's structure, and relaxing or resizing it with learned potentials"}, "values": {"sites": {"Mn1": {"Vzz_1e21_V_per_m2": -1.5, "asymmetry": 0.54, "isotope": "55Mn", "quadrupole_coupling_size_MHz": 12.0, "highest_NQR_line_MHz": 3.42}, "Mn2": {"Vzz_1e21_V_per_m2": -6.45, "asymmetry": 0.11, "isotope": "55Mn", "quadrupole_coupling_size_MHz": 51.5, "highest_NQR_line_MHz": 15.4}, "V": {"Vzz_1e21_V_per_m2": -3.13, "asymmetry": 0.77, "Vzz_axis": "at 25° to its shortest bond (to O)", "isotope": "51V", "quadrupole_coupling_size_MHz": 3.94, "highest_NQR_line_MHz": 0.791}, "O1": {"Vzz_1e21_V_per_m2": -5.54, "asymmetry": 0.07, "isotope": "17O", "quadrupole_coupling_size_MHz": 3.43, "highest_NQR_line_MHz": 1.03}, "O2": {"Vzz_1e21_V_per_m2": 7.64, "asymmetry": 0.29, "isotope": "17O", "quadrupole_coupling_size_MHz": 4.73, "highest_NQR_line_MHz": 1.4}, "O3": {"Vzz_1e21_V_per_m2": -4.55, "asymmetry": 0.74, "isotope": "17O", "quadrupole_coupling_size_MHz": 2.82, "highest_NQR_line_MHz": 0.777}, "O4": {"Vzz_1e21_V_per_m2": 6.54, "asymmetry": 0.63, "isotope": "17O", "quadrupole_coupling_size_MHz": 4.05, "highest_NQR_line_MHz": 1.14}, "O5": {"Vzz_1e21_V_per_m2": -7.85, "asymmetry": 0.19, "isotope": "17O", "quadrupole_coupling_size_MHz": 4.86, "highest_NQR_line_MHz": 1.45}, "O6": {"Vzz_1e21_V_per_m2": 6.65, "asymmetry": 0.37, "isotope": "17O", "quadrupole_coupling_size_MHz": 4.12, "highest_NQR_line_MHz": 1.2}, "O7": {"Vzz_1e21_V_per_m2": 7.91, "asymmetry": 0.27, "isotope": "17O", "quadrupole_coupling_size_MHz": 4.9, "highest_NQR_line_MHz": 1.45}, "O8": {"Vzz_1e21_V_per_m2": -6.6, "asymmetry": 0.18, "isotope": "17O", "quadrupole_coupling_size_MHz": 4.09, "highest_NQR_line_MHz": 1.22}, "O9": {"Vzz_1e21_V_per_m2": -2.4, "asymmetry": 0.24, "isotope": "17O", "quadrupole_coupling_size_MHz": 1.48, "highest_NQR_line_MHz": 0.44}}}, "ground_state": {"method": "r²SCAN+U+rVV10", "program": "dft", "energy_above_hull_meV_per_atom": 409, "magnetic_order": "antiferromagnetic"}, "notes_on_the_results": {"notes": ["By Löwdin's projections, V's d orbitals hold 3.20 electrons, and dxy + dx²−y² − (dxz + dyz)/2 − dz² is −0.28, with z along the axis of Vzz. These counts move charge from anions to cations, so they compare only between sites with like neighbours, and to about 0.03 electron. A positive imbalance makes Vzz more positive, but uneven p orbitals, which aren't counted, often outweigh it.", "The remaining notes are on the crystal's structure and ground state.", "The crystal's relaxation began in space group Cmc2_1 with 24 atoms in the primitive cell, and didn't keep that symmetry.", "The electrons with a U may settle in several states, and this is the lowest that a search found in this cell."]}, "run_times": {"this_property": ["r²SCAN+U+rVV10 single point with electric field gradients (48 atoms, 60 k-points, spin-polarised): 2.4 min on 16 vCPUs (AMD EPYC).", "r²SCAN+U+rVV10 single point (48 atoms, 60 k-points, spin-polarised): 2.7 min on 16 vCPUs (AMD EPYC).", "Together these used 82 vCPU-minutes."]}}